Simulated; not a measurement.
{"formula": "HgZnTe2", "space_group": "Pmn2_1", "property": "Bader charges", "method": {"name": "r²SCAN+rVV10, with Bader's analysis of the density", "program": "our DFT code", "known_error": "In our tests on over 100 crystals, our DFT code's and VASP's mean charges of an element differed by 0.01 e in the median, and by about 0.3 e at most, in perchlorates, where our DFT code's match a calculation with all the electrons."}, "notes": ["Sites are numbered by element in the order of the structure's list, and are given only where an element's atoms differ by 0.05 e or more.", "A Bader charge is not an oxidation state: in a salt it's usually smaller, and in an alloy it also counts how the atoms share the space.", "Our own script averages the atoms' charges, and gives any maximum of the density on a bond between two like atoms of a non-metal or metalloid to those atoms.", "The values leave out spin–orbit coupling.", "The remaining notes are on the crystal's structure and ground state.", "The ground state's two gaps alone don't show whether spin–orbit coupling has inverted the bands.", "With spin–orbit coupling a gap in r²SCAN+rVV10 is usually too narrow, unless the bands are inverted, so it needn't be nearer the real one than the gap without."], "caution": "The crystal's structure or ground state is in some doubt; see the notes after the results.", "structure": {"cell": {"a": 4.429, "b": 7.731, "c": 7.295}, "sites": [["Hg", "2a", 0, 0.0959, 0], ["Zn", "2a", 0, 0.421, 0.4995], ["Te", "2a", 0, 0.0993, 0.6144], ["Te", "2a", 0, 0.4362, 0.1357]], "relaxed_in": "r²SCAN+rVV10", "starting_structure": "a calculated one from the Alexandria database"}, "values": {"mean_charges_e": {"Hg": 0.17, "Zn": 0.61, "Te": -0.39}, "charges_of_unlike_sites_e": {"Te1": -0.29, "Te2": -0.48}, "mean_basin_volumes_Å3": {"Hg": 28.8, "Zn": 17.3, "Te": 39.4}}, "ground_state": {"method": "r²SCAN+rVV10", "program": "our DFT code", "energy_above_hull_meV_per_atom": 18, "magnetic_order": "none"}, "notes_on_the_results": {"notes": ["The remaining notes are on the crystal's structure and ground state.", "Another structure of this formula, one built by analogy in space group I-42d, lies 16 meV per atom below the crystal.", "In r²SCAN+rVV10, a gap as narrow as this crystal's is often half the real one, or less."]}, "run_times": {"this_property": ["Our DFT code, r²SCAN+rVV10 single point with Bader charges (8 atoms, 160 k-points): 37 s on 4 vCPUs (AMD EPYC)."]}}